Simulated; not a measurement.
{"formula": "ZrTiN2", "space_group": "R-3m", "property": "surface energy and work function", "of": {"face": "(1 0 -1 1)", "terminations": ["Zr, with N at 0.65 Å beneath it as cut", "N, with Ti at 0.68 Å beneath it as cut"]}, "method": {"name": "r²SCAN on a slab", "program": "dft", "known_error": "In our r²SCAN tests, work functions were 0.2 eV too low on average and up to 0.7 (37 faces of 16 crystals), and five elements' mean surface energies within 21% of measurement; compounds' are untested."}, "notes": ["The surface stress is rough: in our test on one face of a metal, it went from 0.8 to 1.9 N/m with the mesh and the thickness.", "The slab's two sides differ, so its energy and stress are their means, and any pair of numbers is in the order of the terminations.", "The slab is bare and stoichiometric. A learned potential (PET-OMat) chose its cut and starting positions, from which r²SCAN relaxed it, with its middle held. A reconstruction may have been missed, and no other thickness was tried."], "caution": "The crystal's structure or ground state is in some doubt; see the notes after the results.", "values": {"mean_surface_energy_J_per_m2": 2.42, "work_function_eV": [3.45, 4.4], "mean_tensile_surface_stress_averaged_over_directions_N_per_m": 0.2, "outer_atoms_move_out_from_slab_middle_A": [{"Zr": -0.09}, {"N": -0.28}]}, "structure": {"cell": {"a": 3.129, "c": 15.261}, "sites": [["Zr", "3a", 0, 0, 0], ["Ti", "3b", 0, 0, 0.5], ["N", "6c", 0, 0, 0.2445]], "relaxed_in": "r²SCAN", "starting_structure": "a calculated one from the Materials Project", "slab": {"atoms": 24, "thickness_A": 16.0, "surface_cell": {"a": 3.13, "b": 5.4, "gamma": 106.8}}}, "ground_state": {"method": "r²SCAN", "program": "dft", "energy_above_hull_meV_per_atom": 60, "magnetic_order": "none"}, "notes_on_the_results": {"notes": ["The cut breaks 18.6 Zr–N (2.26 Å), 18.6 Zr–Ti (3.12 Å), 12.4 Ti–N (2.16 Å), 12.4 Ti–Ti (3.13 Å) and 12.4 Zr–Zr (3.13 Å) bonds per nm², for the two new faces together.", "Another cut of this face gives 2.43 J/m².", "Another cut of this face gives 2.37 J/m².", "The remaining notes are on the crystal's structure and ground state.", "Learned potentials relaxed some other structures of this formula and put them higher, and DFT didn't calculate them, so one may still be lower."]}, "run_times": {"this_property": ["The learned potential PET-OMat, first guess at the structure, which DFT may not use (4 atoms): 10 s on 4 vCPUs (AMD EPYC).", "The learned potential PET-OMat, screening and relaxations of candidate slabs, 3 runs (at most 112 atoms): from 27 s (1 face) to 56 s (12 faces) on 16 vCPUs (Intel Xeon), summing to 1.9 min.", "r²SCAN relaxation in a fixed cell (28 atoms, 72 k-points, cell with vacuum, 6 steps): 25 s on 16 vCPUs (AMD EPYC).", "r²SCAN single point (28 atoms, 162 k-points, cell with vacuum): 21 s on 16 vCPUs (AMD EPYC).", "r²SCAN single point (4 atoms, 4,860 k-points): 37 s on 4 vCPUs (Intel Xeon 6975P-C).", "r²SCAN relaxation in a fixed cell, 5 runs (cell with vacuum, 6 steps): from 28 s (24 atoms, 84 k-points) to 2.0 min (48 atoms, 42 k-points) on 16 vCPUs, summing to 6.1 min.", "r²SCAN single point, 7 runs: from 22 s (8 atoms, 2,340 k-points) to 98 s (24 atoms, 198 k-points, cell with vacuum) on 16 vCPUs, summing to 6.0 min.", "r²SCAN single point (4 atoms, 4,950 k-points): 63 s on 4 vCPUs (Intel Xeon).", "Together these used 4.1 vCPU-hours.", "These runs were for 6 cuts of its faces together."]}}